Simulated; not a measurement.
{"material": "HfRh3", "structure_type": "space group Pm-3m", "space_group": "Pm-3m (221)", "method": "Plane-wave PAW DFT, on a perfect, fully ordered crystal. r²SCAN, PBEsol and RPBE each relaxed it at 0 K within its space group, and searched its primitive cell for a lower electronic or magnetic state. Each keeps its own lattice. The main method is r²SCAN, whose lattice and moments any further method takes, with no such search. Spin–orbit coupling is left out unless it's named. Each film or square line is a flawless single crystal at 295 K, with the bulk's bands, and with walls that are assumed to scatter every electron diffusely. Grain boundaries, liners, surface states and confinement are left out, so the narrowest widths only show that model's limit. It's solved in the relaxation-time approximation, in which each state takes the transport time of the nearest patch of the Fermi surface in the bulk's full Boltzmann solution for scattering by phonons. A mean is over 192 evenly spread orientations, as for long grains in series.", "lab_check": "This model passed its lab check on elemental metals' films. With diffuse faces the main method differed from 16 measured rises in resistivity of thin single-crystal films, of 6 elemental metals and nearly all from one laboratory, by 39% on average (12 too low), where our limit for passing is 50%, and gave about half of the one magnet's. It differed from 12 less certain values by a factor of 1.5 on average. An earlier study of this model missed a stricter limit on more films. Lines are unchecked. No compound has a firm check.", "conventional_cell_by_method": {"r²SCAN": {"a_A": 3.9162}, "PBEsol": {"a_A": 3.8951}, "RPBE": {"a_A": 3.9724}}, "primitive_cell_in_r²SCAN": {"vectors_A": [[3.9162, 0.0, 0.0], [0.0, 3.9162, 0.0], [0.0, 0.0, 3.9162]], "fractional_sites": [["Hf", 0.0, 0.0, 0.0], ["Rh", 0.0, 0.5, 0.5], ["Rh", 0.5, 0.0, 0.5], ["Rh", 0.5, 0.5, 0.0]]}, "largest_difference_from_a_fuller_solution_on_the_Cartesian_axes_at_5_to_20_nm_percent": {"r²SCAN": 0.7, "PBEsol": 0.5, "RPBE": 0.7, "r²SCAN with spin–orbit coupling": 0.6}, "widths_nm": [2, 3, 4, 5, 7, 10, 15, 20, 30, 50], "mean_resistivity_uohm_cm": {"r²SCAN": {"bulk": 11.1, "film": [28.9, 23.6, 20.7, 18.9, 16.7, 15.1, 13.7, 13.0, 12.4, 11.8], "line": [48.9, 36.7, 30.4, 26.6, 22.2, 18.8, 16.2, 14.9, 13.6, 12.5]}, "PBEsol": {"bulk": 11.1, "film": [28.1, 23.0, 20.2, 18.5, 16.5, 14.8, 13.6, 12.9, 12.3, 11.8], "line": [47.1, 35.4, 29.5, 25.8, 21.6, 18.4, 15.9, 14.7, 13.4, 12.4]}, "RPBE": {"bulk": 13.4, "film": [31.7, 26.1, 23.1, 21.3, 19.1, 17.3, 16.0, 15.3, 14.6, 14.1], "line": [51.6, 39.2, 32.8, 29.0, 24.5, 21.1, 18.5, 17.1, 15.8, 14.8]}, "r²SCAN with spin–orbit coupling": {"bulk": 11.7, "film": [29.7, 24.3, 21.4, 19.5, 17.4, 15.7, 14.3, 13.6, 12.9, 12.4], "line": [49.9, 37.5, 31.1, 27.3, 22.8, 19.4, 16.8, 15.4, 14.1, 13.1]}}, "least_and_most_of_the_orientations_tried_in_r²SCAN_uohm_cm": {"film": {"5 nm": [17.5, 19.6], "10 nm": [14.4, 15.4], "20 nm": [12.8, 13.2]}, "line": {"5 nm": [23.8, 27.2], "10 nm": [17.6, 19.1], "20 nm": [14.4, 15.0]}}, "by_top_face_in_r²SCAN_uohm_cm": {"(001), with the current along [100]": {"film": {"5 nm": 17.7, "10 nm": 14.5, "20 nm": 12.8}, "line": {"5 nm": 23.8, "10 nm": 17.7, "20 nm": 14.4}}, "(001), with the current at right angles to [100]": {"film": {"5 nm": 17.7, "10 nm": 14.5, "20 nm": 12.8}, "line": {"5 nm": 23.8, "10 nm": 17.6, "20 nm": 14.4}}, "(110), with the current along [001]": {"film": {"5 nm": 17.5, "10 nm": 14.4, "20 nm": 12.8}, "line": {"5 nm": 23.8, "10 nm": 17.6, "20 nm": 14.4}}, "(110), with the current at right angles to [001]": {"film": {"5 nm": 19.1, "10 nm": 15.3, "20 nm": 13.2}, "line": {"5 nm": 26.9, "10 nm": 18.9, "20 nm": 14.9}}, "(111), with the current along [10-1]": {"film": {"5 nm": 19.6, "10 nm": 15.4, "20 nm": 13.2}, "line": {"5 nm": 27.1, "10 nm": 19.1, "20 nm": 15.0}}, "(111), with the current at right angles to [10-1]": {"film": {"5 nm": 19.6, "10 nm": 15.4, "20 nm": 13.2}, "line": {"5 nm": 26.7, "10 nm": 18.9, "20 nm": 14.9}}}, "mean_resistivity_of_a_10_nm_line": {"range_across_methods_as_percent_of_their_mean": 14.0, "over_copper's_in_the_same_functional": {"r²SCAN": 2.32, "PBEsol": 2.3, "RPBE": 2.43, "r²SCAN with spin–orbit coupling": 2.39}}, "mean_resistivity_of_a_5_nm_line": {"range_across_methods_as_percent_of_their_mean": 12.0, "over_copper's_in_the_same_functional": {"r²SCAN": 1.83, "PBEsol": 1.8, "RPBE": 1.88, "r²SCAN with spin–orbit coupling": 1.88}}, "run_times": ["r²SCAN relaxation of the crystal, with a search for lower electronic states, in the DFT code (4 atoms): 25 s on 32 vCPUs (AMD EPYC).", "PBEsol relaxation of the crystal, with a search for lower electronic states, in the DFT code (4 atoms): 40 s on 32 vCPUs (Intel Xeon).", "RPBE relaxation of the crystal, with a search for lower electronic states, in the DFT code (4 atoms): 40 s on 32 vCPUs (Intel Xeon).", "r²SCAN phonons and phonon-limited resistivity, in the DFT code (4 atoms): 349 s on 32 vCPUs (AMD EPYC).", "PBEsol phonons and phonon-limited resistivity, in the DFT code (4 atoms): 753 s on 32 vCPUs (Intel Xeon).", "RPBE phonons and phonon-limited resistivity, in the DFT code (4 atoms): 583 s on 32 vCPUs (AMD EPYC 9755).", "r²SCAN with spin–orbit coupling phonons and phonon-limited resistivity, in the DFT code (4 atoms): 2,793 s on 32 vCPUs (AMD EPYC 9755)."]}